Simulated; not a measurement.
{"formula": "PuRu2SiC", "space_group": "Cmcm", "property": "orbital make-up of the electronic states", "method": {"name": "r²SCAN, with Löwdin's projections of the states", "program": "our DFT code", "known_error": "In our tests on 61 crystals, our DFT code and VASP agreed within 0.05 eV on a centre and 1 point on a share nine times in ten, but another choice of orbitals often changes a share by 10 to 60% of itself, and typically moves a centre by 0.1 eV, or by 0.3 for an early metal's d and 0.7 for a metal's p."}, "notes": ["Our DFT code projects the states on free atoms' orbitals, made orthogonal by Löwdin's method, and our own script averages over energy, so counts and shares are approximate.", "A shell's centre is the mean energy of the middle 80% of its filled states, over all its element's atoms, and its marks are the means around their 10% and 90% points. Its count includes its share of the bonds, so a formally empty shell has one too.", "Energies are from the Fermi level, and states are counted down to −12 eV, or −17 for Pu 6d, Si 3p and C 2p. A shell may have gaps between its marks, so its centre is a mean and needn't be a level. Weight in a distant band can pull a mark far out, and the centre too.", "In reality the 5f states of Pu are much changed by spin–orbit coupling and by correlation, which are left out, so their figures are only a rough guide.", "Densities of states are of both spins, and are converged to about 5%, except beside narrow peaks and in dips. Those at the Fermi level are averaged over about 0.1 eV, so beside a steep edge they take in its tail.", "The rest of the states lies in shells that aren't named, such as most elements' outer s, or in no orbital, as between the atoms. Most metals' empty p shells aren't projected on, so their neighbours' counts and shares take in part of that weight.", "The d shell of Pu is wide enough to take in part of the neighbours' states, so its weight in the filled states and at the Fermi level can be too high.", "The remaining notes are on the crystal's structure and ground state.", "A partly filled 5f shell has several states in r²SCAN, and a calculation can end in one that is up to 0.1 eV per atom above the lowest, with another gap and another ranking of the magnetic orders. In our tests, r²SCAN's volumes for metals with moments on plutonium ran from 6% too small to 10% too large.", "The ground state's moments on plutonium are the spins alone, without the orbital moments that spin–orbit coupling brings. The real moments on plutonium, and their order, may be quite different, and in many such metals they vanish.", "DFT can miss strong correlation in the 5f bands of plutonium, so the real states at the Fermi level may be quite different.", "r²SCAN can give a metal moments that are too large, or that the real one lacks, and can choose the wrong order."], "caution": "The crystal's structure or ground state is in some doubt; see the notes after the results.", "values": {"filled_shells": {"Pu 6d": {"electrons_per_atom": 2.4, "centre_eV": null, "lower_mark_eV": null, "upper_mark_eV": -0.5}, "Pu 5f": {"electrons_per_atom": 5.2, "centre_eV": -1.26, "lower_mark_eV": -2.4, "upper_mark_eV": -0.3}, "Ru 4d": {"electrons_per_atom": 7.2, "centre_eV": -3.01, "lower_mark_eV": -5.8, "upper_mark_eV": -0.7}, "Si 3p": {"electrons_per_atom": 2.6, "centre_eV": -3.67, "lower_mark_eV": -5.5, "upper_mark_eV": -1.1}, "C 2p": {"electrons_per_atom": 2.9, "centre_eV": -4.25, "lower_mark_eV": -5.6, "upper_mark_eV": -1.6}}, "states_at_the_fermi_level_per_eV_per_atom": 0.8, "mean_states_per_eV_per_atom_in_ranges_from_the_fermi_level": {"−1.5 to 0 eV": 1.1, "−0.3 to 0 eV": 0.88, "0 to 0.3 eV": 0.91, "0 to 1.5 eV": 0.65}, "shares_at_the_fermi_level_percent": {"Pu 5f": 45, "Ru 4d": 35, "Pu 6d": 9, "Si 3p": 4, "C 2p": 3, "the rest": 4}, "states_at_the_fermi_level_per_eV_per_atom_of_its_element": {"Pu 6d": 0.36, "Pu 5f": 1.79, "Ru 4d": 0.7, "Si 3p": 0.17, "C 2p": 0.14}}, "structure": {"cell": {"a": 3.863, "b": 11.115, "c": 7.071}, "sites": [["Pu", "4c", 0, 0.4473, 0.25], ["Ru", "8f", 0, 0.1648, 0.0571], ["Si", "4c", 0, 0.727, 0.25], ["C", "4a", 0, 0, 0]], "relaxed_in": "r²SCAN", "starting_structure": "a calculated one from the Alexandria database"}, "ground_state": {"method": "r²SCAN", "program": "our DFT code", "energy_above_hull_meV_per_atom": 0, "magnetic_order": "antiferromagnetic", "kind_of_order_is_decided_in_this_method": false}, "notes_on_the_results": {"notes": ["Part of Pu 6d lies far down, among the s bands, which pull its lower mark down to −10.0 eV, and can pull its centre too, which comes out at −3.61 eV, so neither is given as a value.", "Within 1.5 eV of the Fermi level the density of states, per eV and atom and averaged over about 0.1 eV, is highest (1.42) at −1.15 eV. It stays above half of that from −2.83 to +0.58 eV, which reaches beyond those 1.5 eV. Within 1.5 eV of the Fermi level it is lowest (0.32) at +1.10 eV.", "The remaining notes are on the crystal's structure and ground state.", "The magnetic order is undecided, since the lowest states are too close to rank with confidence.", "In its magnetic order, a distortion shifts atoms by up to 0.01 Å, which is averaged out in the structure that is given."]}, "run_times": {"this_property": ["Our DFT code, r²SCAN single point with density of states (20 atoms, 210 k-points, 1,200-point k-mesh for the density of states, spin-polarised): 7.8 min on 16 vCPUs (Intel Xeon)."]}}